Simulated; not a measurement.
{"formula": "RbVWO6", "space_group": "P312", "property": "band gap", "method": {"name": "HSE06, without phonons or spin–orbit coupling, but for the values that name the coupling", "program": "dft", "known_error": "In our tests on 25 oxides of early transition metals to which it gave 2 to 4 eV, HSE06 missed the measured gap, mostly an edge of absorption, by 0.4 eV on average, and was usually too wide."}, "notes": ["HSE06's band edges were sought on its k-mesh, at points where the ground state's bands lie at or near their edges, and where its own levels pointed to a narrower gap. So a place that symmetry doesn't fix is usually taken from those bands, and is only rough.", "The change that spin–orbit coupling makes to the gap is from HSE06 made self-consistent with it.", "Coordinates of k are in the reciprocal axes of the conventional cell."], "values": {"band_gap_eV": 3.11, "gap_type": "indirect", "valence_top_at": "Γ", "conduction_bottom_at": "near k = (0.33, 0.33, 0.17)", "least_direct_gap_eV": 3.36, "least_direct_gap_at": "near k = (0.33, 0.33, 0.17)", "band_gap_with_spin_orbit_eV": 3.06, "least_direct_gap_with_spin_orbit_eV": 3.3}, "structure": {"cell": {"a": 5.109, "c": 6.218}, "sites": [["Rb", "1a", 0, 0, 0], ["V", "1d", "1/3", "2/3", 0.5], ["W", "1f", "2/3", "1/3", 0.5], ["O", "6l", 0.0059, 0.416, 0.6769]], "relaxed_in": "r²SCAN", "starting_structure": "a calculated one from the Alexandria database"}, "ground_state": {"method": "r²SCAN", "program": "dft", "energy_above_hull_meV_per_atom": 100, "band_gap_eV": 2.09, "band_gap_with_spin_orbit_eV": 2.04, "magnetic_order": "none"}, "run_times": {"this_property": ["HSE06 single point with band energies, 2 runs (9 atoms): 10 s (24 k-points, bands at 1 k-point) and 25 s (81 k-points, bands at 4 k-points) on 16 vCPUs (Intel Xeon).", "HSE06+SOC single point with band energies (9 atoms, 24 k-points, bands at 1 k-point): 48 s on 16 vCPUs (Intel Xeon).", "Together these used 22 vCPU-minutes."]}}